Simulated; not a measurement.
{"formula": "Nd", "space_group": "Im-3m", "property": "optical response and colour of a metal", "method": {"name": "r²SCAN", "program": "our DFT code", "known_error": "In our tests on 21 metals, its reflectance near 633 nm missed the measured one by 4 percentage points in the median, but by 19 to 28 in copper, TiN and AuAl₂, and in an earlier test by 38 in VN."}, "notes": ["The spectrum is that of independent particles, without local fields or spin–orbit coupling. The free electrons' damping isn't calculated, but taken as 0.1 eV. The transitions between bands are smeared by 0.1 eV, and their lifetimes, which would smooth peaks and dips, are left out.", "A reflectance is a flat surface's at normal incidence, and the colour is that of its mirror reflection in daylight. They and ε are means over polarisations. The film is free-standing and has that mean ε, and the sunlight is AM1.5G. The sphere is far smaller than the wavelength, and a value for a range is a mean over photon energy.", "These are the figures of the magnetic order that is given, and can change much with that order. The plasma energy and colour can be far off if the moments are false. The 4f electrons of Nd are held in the core, so every transition from or to them is missing.", "The lowest plasmon is taken as the first energy at which ε₁ rises through zero with an ε₂ under 2, or under 5 if that zero is sharp. The strongest peak of energy loss can lie far higher. Over 8 eV ε₁ often grazes zero, so the plasmon can be many eV wide, and another zero could have counted. Its energy hasn't been tested against measurement.", "The remaining notes are on the crystal's structure and ground state.", "A real form can lie above another if it is made at high pressure or temperature. DFT can also misrank two forms, as r²SCAN puts rutile above anatase, and hcp Co above bcc.", "Nd is calculated as trivalent, with its 4f electrons held in the core, so their moment and levels are left out. Its PAW file is pslibrary's, regenerated with an added f projector that was set by agreement with VASP."], "caution": "The crystal's structure or ground state is in some doubt; see the notes after the results.", "structure": {"cell": {"a": 4.154}, "sites": [["Nd", "2a", 0, 0, 0]], "relaxed_in": "r²SCAN", "starting_structure": "a calculated one from the Materials Project"}, "values": {"unscreened_plasma_energy_of_free_electrons_eV": 4.9, "lowest_plasmon_eV": 8.44, "interband_onset_eV": null, "reflectance_percent": {"450 nm": 56, "550 nm": 55, "633 nm": 58, "650 nm": 58}, "permittivity_at_633_nm": {"ε1": -5.7, "ε2": 14}, "interband_ε2": {"0.5 eV": 83, "0.75 eV": 62, "1 eV": 25, "1.25 eV": 19, "1.5 eV": 16, "2 eV": 14, "3 eV": 10, "5 eV": 3.6}, "plasmonic_quality_−ε1/ε2_at_633_nm": 0.39, "colour_CIELAB": {"L*": 80, "a*": 1, "b*": 0, "C*": 1}, "sunlight_absorbed_by_an_opaque_piece_percent": 34, "daylight_through_a_10_nm_film_percent": 30, "absorption_of_a_small_sphere_in_water_um2_per_um3": {"400 to 700 nm": 21, "700 to 1350 nm": 5.9}, "mean_interband_ε2_from_800_to_2500_nm": 38}, "ground_state": {"method": "r²SCAN", "program": "our DFT code", "energy_above_hull_meV_per_atom": 112, "magnetic_order_without_4f_moments": "ferromagnetic"}, "notes_on_the_results": {"notes": ["With the transitions between bands, the lowest plasmon lies at 8.44 eV, where the mean ε₁ rises through zero and ε₂, with the free electrons' part, is 1.1.", "The mean ε₂ of the transitions between bands is already over 1 at 0.3 eV, the lowest energy that is looked at, so no onset is given. A clear window, in which it stays under 1 just above the plasmon, is looked for only where the plasmon lies under 5 eV.", "The absorption of a small sphere of it in water has no strong, clear peak between 0.5 and 5 eV, but rises to 150 μm² per μm³ by 5 eV. The sphere's plasmon needs ε₁ near −3.5 and a small ε₂.", "The remaining notes are on the crystal's structure and ground state.", "Another structure of this formula, a measured one (COD 9008526) in space group P6_3/mmc, lies 111 meV per atom below the crystal.", "DFT often gives a metal weak moments, outside its 4f shells, that the real one lacks, so this one's may not be real. In the real crystal, ordered 4f spins can induce such weak moments, and set their order."]}, "run_times": {"this_property": ["Our DFT code, r²SCAN single point with independent-particle optics (1 atom, 19×19×19 k-mesh, 16 empty bands, k·p interpolation between the k-points, spin-polarised): 61 s on 4 vCPUs (AMD EPYC)."]}}